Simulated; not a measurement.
{"title": "HCl breaking the Si–Ge back bond of (*Ge)(*Si)SiCl₂, on Si(100)-(2×1), with one Cl on each dimer atom (after 1 Cl₂)", "sort": "cleavage of a back bond", "process": "chemical etching, by neutral molecules or atoms in a vacuum, with no ions, light or solvent", "equation": "(*Ge)(*Si)SiCl₂ + HCl(g) → (*Si)SiCl₃ + *GeH", "notation": "A star marks an atom that is bound to the rest of the solid, a dot a dangling bond, and (g) one molecule or atom in the gas.", "surface": "Si(100)-(2×1), with one Cl on each dimer atom. Ge took the place of one of the Si atoms that bind the reacting atom to the solid. The surface had already been through (*Ge)(*Si)(*SiCl)SiCl + Cl₂(g) → (*Ge)(*Si)SiCl₂ + *SiCl₂. Each earlier step gave the lowest such product that a search found, whatever its barrier.", "molecules": ["HCl, hydrogen chloride"], "series": [{"series": "A molecule breaks one of a surface atom's bonds (the proton's relay: none; the surface: Si(100)-(2×1), with one Cl on each dimer atom; the site: 1; the bond: to *Ge (a back bond); the atom's end groups: Cl₂; the atom's bonds to the solid: 2; the earlier steps: 1 × Cl₂; the atom's replaced neighbours: 1 Ge)", "what_changes": "the etchant", "here": "HCl"}, {"series": "A molecule breaks one of a surface atom's bonds (the etchant: HCl; the proton's relay: none; the surface: Si(100)-(2×1), with one Cl on each dimer atom; the site: 1; the atom's end groups: Cl₂; the atom's bonds to the solid: 2; the earlier steps: 1 × Cl₂; the atom's replaced neighbours: 1 Ge; the kind of bond: one to the solid)", "what_changes": "the bond", "here": "to *Ge (a back bond)"}, {"series": "A molecule breaks one of a surface atom's bonds (the etchant: HCl; the proton's relay: none; the surface: Si(100)-(2×1), with one Cl on each dimer atom; the site: 1; the atom's end groups: Cl₂; the atom's bonds to the solid: 2; the earlier steps: 1 × Cl₂; the kind of bond: one to the solid)", "what_changes": "the atom's replaced neighbours, and where an atom has unlike bonds the one that breaks", "here": "1 Ge, bond to *Ge (a back bond)"}, {"series": "A molecule breaks one of a surface atom's bonds (the etchant: HCl; the proton's relay: none; the surface: Si(100)-(2×1), with one Cl on each dimer atom; the site: 1; the atom's end groups at first: Cl; the atom's replaced neighbours: 1 Ge; the kind of bond: one to the solid; the earlier steps' gas: Cl₂)", "what_changes": "the number of earlier steps on that atom, and where an atom has unlike bonds the one that breaks", "here": "1, (*Ge)(*Si)SiCl₂, bond to *Ge (a back bond)"}, {"series": "A molecule breaks one of a surface atom's bonds (the etchant: HX; the proton's relay: none; the surface: Si(100)-(2×1), with one X on each dimer atom; the site: 1; the bond: to *Ge (a back bond); the atom's end groups: X₂; the atom's bonds to the solid: 2; the earlier steps: 1 × X₂; the atom's replaced neighbours: 1 Ge)", "what_changes": "the halogen X", "here": "Cl"}], "method": {"slab": "The slab was cut from the bulk crystal, with 7 atomic layers and an H-capped back. The lowest 2 layers and their H are held. For this record DFT relaxed all but the 32 held atoms of the slab's 82 (GeSi₅₅H₁₆Cl₁₀), in a periodic cell of 10.87 by 10.87 Å at 90° (1.18 nm²) that is 27.5 Å high.", "dft": "Plane-wave PAW DFT, with a cutoff of 510 eV (around which the plane waves fade out), a 2×2 mesh of k-points shifted from Γ by 0.5 and 0.5 of a step, Gaussian smearing of 0.01 eV and a dipole correction. Each gas is one molecule in a box, at the same cutoff. Structures were converged on r²SCAN+rVV10's own forces, to 0.03 eV/Å unless a doubt says otherwise, by our optimiser, in which a learned potential only chooses the next point. Each energy is then a single point with a search for lower electronic states, magnetic ones included. The values in HSE06-D3(BJ), rev-vdW-DF2 and RPBE are such single points on r²SCAN+rVV10's structures, and not those methods' own minima or saddles. RPBE has no dispersion term, so can put a state that dispersion binds, as it does a large adsorbed molecule, far too high.", "search": "Paths were searched with the potential PET-MAD (PET-MAD-S 1.6, learned from r²SCAN without spin), with D3(BJ) added. From 1 choice of reacting atoms it relaxed 100 poses with the bonds half made, tried to climb from 6 of them to saddles, and drove the bonds from 10 other starts, and found 16 paths, repeats included. 5 of the lowest paths were then tried in DFT. The record gives one that runs downhill from the gas if there is one, and otherwise the lowest, preferring those without side reactions. Each saddle has a negative curvature in DFT, and was followed down on both sides. A lower path, or another reaction altogether, may exist. Any barrier between the gas and the path's start wasn't searched for in DFT. Beside those counts, a second search from 23 new starts, with another learned potential, offered DFT two further paths. The lowest product was also sought by a second search, from new starts. DFT also relaxed an adsorbed form that an earlier search had met on this surface, for this step or another. That gave the adsorbed complex.", "clusters": "A value “on a cluster” is the slab's in HSE06-D3(BJ), plus the named method's less HSE06-D3(BJ)'s on H13Cl3GeSi5, which is cut from each structure around the reacting atoms, with H on its 12 cut bonds. A gas is its own cluster. Those runs are the DFT code's, all-electron and scalar-relativistic, with the functionals in x2c-TZVPPall with added diffuse functions, and with no counterpoise correction. CCSD(T) is on restricted Hartree–Fock orbitals, with a frozen core and frozen natural orbitals, in x2c-TZVPPall, and MP2 adds the step to x2c-QZVPPall with diffuse functions, without extrapolating. Whatever the cluster leaves out, such as most of a molecule's binding by dispersion, stays the hybrid's. As a test of the cut, the change from r²SCAN+rVV10 to HSE06-D3(BJ) in the barrier differs by 0.02 eV between cluster and slab, or 1% of that value.", "zero_point_terms": "They are harmonic, from the vibrations of 10 atoms at and around the reacting bonds, with all the others held.", "warnings": "The optimiser's points go through the program's interface for dynamics, which can warn of a trajectory's energy whenever the search jumps to an unrelated structure. A real change of electronic state at a given structure shows against its single point, and is then listed as a doubt."}, "known_errors": ["Where 17 saddles from the same search were set against experiments, mostly for small molecules on silicon and metals, r²SCAN+rVV10's energy from the gas was off by 0.38 eV on average (70% of their mean size), and too low in 16. Against seven measured activation energies of eliminations from silanes, halodisilanes and germanes in the gas, r²SCAN+rVV10 with zero-point terms was off by 0.18 eV on average (8%), and missed our mark on the changes between like reactions (0.28 eV off, or about 100% of their mean size). On those molecules ωB97M-V (7%) and CCSD(T) (5%) met our marks. The highest step of one atom's removal didn't predict the measured activation energies of eight whole etches of Si and SiO₂, and missed our mark. Three of those, all by halogens or their atoms, had a stage for which no path to a stable product was found, and the other five were off by 0.8 eV on average (about 80%).", "In a random 44 steps with a whole barrier, a harder search from another seed moved that by a mean 0.04 eV (3%), and lowered no highest saddle by over 0.05 eV, but in two it found only a barrier 0.3 or 0.5 eV (5 or 48%) higher. Of eight with a partial or stray path, it lowered one by 1.05 eV (75% of those barriers' mean). Of 11 with no barrier, it gave a saddle in one. ", "Energies are electronic ones, extrapolated to no smearing, with no zero-point, thermal or entropy terms and no spin–orbit coupling. They hold for this slab and coverage, and the slab's size wasn't varied for this case.", "A surface that earlier steps prepared may not be in its lowest form. "], "doubts": ["Some of these results are doubtful; see the notes after them."], "reacting_bonds": {"mechanism_searched": "The reacting Si atom gains Cl, and the Ge atom from which it parts gains H.", "site_and_mechanism": "directly", "bonds_to_form": ["Si49–Cl83", "Ge48–H84"], "bonds_to_break": ["Cl83–H84", "Si49–Ge48"]}, "outcome": "One saddle was found on the path.", "values": [{"quantity": "barrier", "definition": "The energy of the saddle less that of the adsorbed complex. The path itself starts 0.05 eV above the latter, and no barrier between those two was calculated.", "eV": {"r²SCAN+rVV10": 1.44, "CCSD(T) on a cluster": 1.77, "HSE06-D3(BJ)": 1.53, "rev-vdW-DF2": 1.38, "RPBE": 1.96, "ωB97M-V on a cluster": 1.72}, "agreement": "The slab's 3 methods with dispersion span 0.15 eV, or 10% of r²SCAN+rVV10's value.", "zero_point_term_to_add_eV": {"r²SCAN+rVV10": -0.04}}, {"quantity": "saddle's energy from the gas", "definition": "The energy of the saddle less that of the reactants apart. It's negative where the saddle lies below the gas's level.", "eV": {"r²SCAN+rVV10": 1.28, "CCSD(T) on a cluster": 1.61, "HSE06-D3(BJ)": 1.34, "rev-vdW-DF2": 1.23, "RPBE": 2.0, "ωB97M-V on a cluster": 1.55}, "agreement": "The slab's 3 methods with dispersion agree on the sign, and span 0.11 eV, or 9% of r²SCAN+rVV10's value. RPBE, without dispersion, has the same sign as r²SCAN+rVV10.", "zero_point_term_to_add_eV": {"r²SCAN+rVV10": -0.01}}, {"quantity": "reverse barrier", "definition": "The energy of the saddle less that of the path's end.", "eV": {"r²SCAN+rVV10": 2.22, "CCSD(T) on a cluster": 2.53, "HSE06-D3(BJ)": 2.2, "rev-vdW-DF2": 1.94, "RPBE": 2.04, "ωB97M-V on a cluster": 2.54}, "agreement": "The slab's 3 methods with dispersion span 0.28 eV, or 13% of r²SCAN+rVV10's value.", "zero_point_term_to_add_eV": {"r²SCAN+rVV10": -0.09}}, {"quantity": "largest rise", "definition": "Each method's own largest rise from one state to a later one, between the reactants and the products, among the states that it calculated. In r²SCAN+rVV10 it's from the adsorbed complex to the saddle.", "eV": {"r²SCAN+rVV10": 1.44, "CCSD(T) on a cluster": 1.77, "HSE06-D3(BJ)": 1.53, "rev-vdW-DF2": 1.38, "RPBE": 2.0, "ωB97M-V on a cluster": 1.72}, "agreement": "The slab's 3 methods with dispersion span 0.15 eV, or 10% of r²SCAN+rVV10's value.", "zero_point_term_to_add_eV": {"r²SCAN+rVV10": -0.04}}, {"quantity": "adsorption energy", "definition": "The energy of the adsorbed complex less that of the reactants apart. It's negative where the gas binds, before it reacts. Only places near the reacting sites were searched.", "eV": {"r²SCAN+rVV10": -0.16, "CCSD(T) on a cluster": -0.17, "HSE06-D3(BJ)": -0.18, "rev-vdW-DF2": -0.15, "RPBE": 0.04, "ωB97M-V on a cluster": -0.17}, "agreement": "The slab's 3 methods with dispersion agree on the sign, and span 0.03 eV, or 19% of r²SCAN+rVV10's value. RPBE, without dispersion, has the opposite sign to r²SCAN+rVV10.", "zero_point_term_to_add_eV": {"r²SCAN+rVV10": 0.03}}, {"quantity": "reaction energy", "definition": "The energy of the path's end less that of the reactants apart. It's negative where the step releases energy. The product is the minimum in which this path ends, and may not be the lowest.", "eV": {"r²SCAN+rVV10": -0.95, "CCSD(T) on a cluster": -0.93, "HSE06-D3(BJ)": -0.86, "rev-vdW-DF2": -0.72, "RPBE": -0.04, "ωB97M-V on a cluster": -0.99}, "agreement": "The slab's 3 methods with dispersion agree on the sign, and span 0.23 eV, or 24% of r²SCAN+rVV10's value. RPBE, without dispersion, has the same sign as r²SCAN+rVV10.", "zero_point_term_to_add_eV": {"r²SCAN+rVV10": 0.08}}], "rate_constants": {"about": "log₁₀ of rates in s⁻¹ over one saddle at one site, by harmonic transition-state theory. Each takes its method's energies, and r²SCAN+rVV10's quantum vibrations of the atoms that the zero-point terms cover, with those under 50 cm⁻¹ raised to that. The spread is that of the methods with dispersion. It isn't the whole error, since tunnelling, other paths, anharmonic motion and the other atoms' entropy are left out. None is given where a barrier is too low for the theory, or from a molecule that the method binds by under 3kT. They haven't been checked against measurements, and aren't rates of growth or etching.", "tables": [{"of": "From the gas over the saddle. It's for a free site and an ideal gas at 1 Torr, and holds while adsorbed molecules mostly desorb again. None is given where they would mostly fill the site.", "rates": [{"celsius": 25, "log10_per_second": {"r²SCAN+rVV10": -18.8, "CCSD(T) on a cluster": -24.3, "HSE06-D3(BJ)": -19.9, "rev-vdW-DF2": -17.9, "RPBE": -31.1, "ωB97M-V on a cluster": -23.4}, "spread_in_decades": 6.4}, {"celsius": 250, "log10_per_second": {"r²SCAN+rVV10": -9.6, "CCSD(T) on a cluster": -12.7, "HSE06-D3(BJ)": -10.2, "rev-vdW-DF2": -9.1, "RPBE": -16.6, "ωB97M-V on a cluster": -12.2}, "spread_in_decades": 3.6}, {"celsius": 600, "log10_per_second": {"r²SCAN+rVV10": -4.5, "CCSD(T) on a cluster": -6.4, "HSE06-D3(BJ)": -4.9, "rev-vdW-DF2": -4.3, "RPBE": -8.7, "ωB97M-V on a cluster": -6.1}, "spread_in_decades": 2.1}]}, {"of": "From the adsorbed complex over the saddle. The molecule can desorb instead, so this doesn't rank gases by how readily they react.", "rates": [{"celsius": 25, "log10_per_second": {"r²SCAN+rVV10": -12.4, "CCSD(T) on a cluster": -18.0, "HSE06-D3(BJ)": -13.8, "rev-vdW-DF2": -11.4, "RPBE": null, "ωB97M-V on a cluster": -17.1}, "spread_in_decades": 6.6}, {"celsius": 250, "log10_per_second": {"r²SCAN+rVV10": -2.4, "CCSD(T) on a cluster": -5.6, "HSE06-D3(BJ)": -3.2, "rev-vdW-DF2": null, "RPBE": null, "ωB97M-V on a cluster": -5.0}}]}, {"of": "Backwards from the path's end over the saddle.", "rates": [{"celsius": 25, "log10_per_second": {"r²SCAN+rVV10": -23.3, "CCSD(T) on a cluster": -28.5, "HSE06-D3(BJ)": -23.0, "rev-vdW-DF2": -18.6, "RPBE": -20.3, "ωB97M-V on a cluster": -28.6}, "spread_in_decades": 10.0}, {"celsius": 250, "log10_per_second": {"r²SCAN+rVV10": -7.5, "CCSD(T) on a cluster": -10.5, "HSE06-D3(BJ)": -7.4, "rev-vdW-DF2": -4.9, "RPBE": -5.8, "ωB97M-V on a cluster": -10.6}, "spread_in_decades": 5.7}, {"celsius": 600, "log10_per_second": {"r²SCAN+rVV10": 0.9, "CCSD(T) on a cluster": -0.9, "HSE06-D3(BJ)": 1.0, "rev-vdW-DF2": 2.5, "RPBE": 1.9, "ωB97M-V on a cluster": -0.9}, "spread_in_decades": 3.4}]}]}, "notes": ["A separate search over sites and conformers found no product of this equation alone that lies more than 0.05 eV below this path's.", "HSE06-D3(BJ)'s values, and those on a cluster that build on them, are less sure, since the program warned of the saddle (dispersion reference change)."], "states": {"about": "All of these are r²SCAN+rVV10's, unless a key names another method. An atom's number is its place in the cell, and a bonded neighbour is any atom within about 1.3 times the sum of the covalent radii, which at a saddle can be a mere contact. Energies count from the surface before the step, with any arriving gas far away. An imaginary wavenumber is from DFT's curvature along a direction that the optimiser's model gave, so its size is a lower limit. Stiff vibrations are the harmonic ones above 1300 cm⁻¹, of the atoms around the reacting bonds alone. Bader's charges are left out where their basins were doubtful, and on a slab with covalent bonds between like atoms, where their signs can mislead. Löwdin's are on another scale, and are too positive by the electrons that their orbitals miss, as their mean shows. A slab's gap and edges are those of the whole thin slab at its k-points, surface states and underside included, so they aren't the material's own. Those points omit Γ, so they can overstate even the slab's gap, and serve only to compare states. Where a molecule has no bound empty level, its LUMO is a state of its box. The dipole is the whole cell's, and is positive where its positive end is on top.", "in_order": [{"state": "the surface before the step", "is": "a minimum", "lengths_Å": {"Si49–Ge48": 2.48}, "bonded_neighbours_Å": {"Ge48": "Si33 2.39, Si56 2.43, Si36 2.45, Si49 2.48", "Si49": "Cl81 2.08, Cl73 2.13, Si41 2.39, Ge48 2.48"}, "loewdin_charges_e": {"Ge48": -0.14, "Si49": 0.68, "mean of all atoms": 0.04}, "gap_eV": {"r²SCAN+rVV10": 1.48, "HSE06-D3(BJ)": 1.93}, "band_edges_from_the_vacuum_eV": {"r²SCAN+rVV10": {"highest_filled": -6.11, "lowest_empty": -4.63}, "HSE06-D3(BJ)": {"highest_filled": -6.44, "lowest_empty": -4.51}}, "dipole_e_Å": -0.62}, {"state": "the arriving gas", "is": "a molecule of HCl", "lengths_Å": {"Cl83–H84": 1.28}, "stiff_vibrations_per_cm": [2972], "bonded_neighbours_Å": {"Cl83": "H84 1.28", "H84": "Cl83 1.28"}, "loewdin_charges_e": {"Cl83": -0.19, "H84": 0.28, "mean of all atoms": 0.05}, "homo_lumo_gap_eV": {"r²SCAN+rVV10": 7.77, "HSE06-D3(BJ)": 8.29}}, {"state": "the adsorbed complex", "is": "a minimum off the path, the lowest that was found with the gas whole, which may lie at another site", "energy_eV": -0.16, "lengths_Å": {"Cl83–H84": 1.28, "H84–Cl77": 2.66, "H84–Cl74": 2.93}, "stiff_vibrations_per_cm": [2902], "bonded_neighbours_Å": {"Cl74": "Si50 2.06", "Cl77": "Si53 2.07", "Cl83": "H84 1.28", "H84": "Cl83 1.28"}, "loewdin_charges_e": {"Cl74": -0.19, "Cl77": -0.2, "Cl83": -0.2, "H84": 0.26, "mean of all atoms": 0.04}, "gap_eV": {"r²SCAN+rVV10": 1.48, "HSE06-D3(BJ)": 1.92}, "dipole_e_Å": -0.8}, {"state": "the path's start", "is": "a minimum", "energy_eV": -0.11, "lengths_Å": {"Si49–Cl83": 4.63, "Ge48–H84": 4.73, "Cl83–H84": 1.28, "Si49–Ge48": 2.45}}, {"state": "the saddle", "is": "a saddle", "energy_eV": 1.28, "lengths_Å": {"Si49–Cl83": 2.44, "Ge48–H84": 2.1, "Cl83–H84": 1.38, "Si49–Ge48": 3.18}, "angles_deg": {"H84–Cl83–Si49": 77, "Ge48–Si49–Cl83": 73, "Cl83–H84–Ge48": 157, "Si49–Ge48–H84": 52}, "imaginary_wavenumber_per_cm": 332, "stiff_vibrations_per_cm": [1701], "bonded_neighbours_Å": {"Ge48": "Si33 2.41, Si56 2.44, Si36 2.45", "Si49": "Cl73 2.05, Cl81 2.07, Cl83 2.44, Si41 2.36", "Cl83": "H84 1.38, Si49 2.44", "H84": "Cl83 1.38"}, "loewdin_charges_e": {"Ge48": -0.29, "Si49": 0.74, "Cl83": 0.01, "H84": 0.21, "mean of all atoms": 0.04}, "gap_eV": {"r²SCAN+rVV10": 0.9, "HSE06-D3(BJ)": 1.28}, "dipole_e_Å": -0.47}, {"state": "the path's end", "is": "a minimum", "energy_eV": -0.95, "lengths_Å": {"Si49–Cl83": 2.04, "Ge48–H84": 1.53, "Cl83–H84": 2.72, "Si49–Ge48": 4.1}, "stiff_vibrations_per_cm": [2072], "bonded_neighbours_Å": {"Ge48": "H84 1.53, Si33 2.35, Si56 2.37, Si36 2.37", "Si49": "Cl83 2.04, Cl73 2.04, Cl81 2.05, Si41 2.41", "Cl83": "Si49 2.04", "H84": "Ge48 1.53"}, "loewdin_charges_e": {"Ge48": 0.01, "Si49": 0.87, "Cl83": -0.18, "H84": -0.05, "mean of all atoms": 0.04}, "gap_eV": {"r²SCAN+rVV10": 1.64, "HSE06-D3(BJ)": 2.09}, "dipole_e_Å": -0.62}]}, "structures": {"about": "Positions in Å of the reacting groups and the atoms that hold them, with the vacuum along +z. The minima and saddles are r²SCAN+rVV10's. The slab is periodic in its plane, so two bonded atoms may be printed a cell apart.", "the path's start": "Si33 0.04 5.41 12.53; Si36 2.82 2.66 12.29; Si41 4.12 6.95 13.67; Ge48 1.59 4.00 13.83; Si49 2.97 5.54 15.12; Si56 0.58 2.15 14.99; Cl73 1.47 6.15 16.36; Cl81 4.56 5.46 16.50; Cl83 2.29 4.23 19.50; H84 1.58 3.74 18.55", "the saddle": "Si33 0.00 5.39 12.44; Si36 2.73 2.80 12.37; Si41 4.27 6.87 13.77; Ge48 1.52 4.24 13.93; Si49 3.28 6.14 15.78; Si56 0.51 2.23 14.89; Cl73 2.65 8.03 16.27; Cl81 4.74 5.82 17.21; Cl83 1.53 5.20 17.21; H84 1.24 4.66 15.98", "the path's end": "Si33 -0.06 5.46 12.35; Si36 2.74 2.69 12.18; Si41 4.18 6.84 14.03; Ge48 1.38 4.05 13.56; Si49 3.28 6.51 16.24; Si56 0.49 2.31 14.90; Cl73 2.91 8.50 16.57; Cl81 4.57 6.00 17.75; Cl83 1.51 5.59 16.65; H84 2.41 5.03 14.14"}, "notes_on_the_results": {"doubts": ["The layer is crowded, with a Cl of the reacting atom 3.02 Å from another atom's, and the energies include that strain or its relief."]}, "run_times": ["r²SCAN+rVV10 relaxation, with the learned potential PET-MAD choosing the steps, 11 runs (80 to 84 atoms): 36 to 114 s each on 16 vCPUs (AMD EPYC, AMD EPYC 9755, Intel Xeon).", "r²SCAN+rVV10 single point, with a search for lower electronic states, 14 runs (80 to 84 atoms): 65 to 210 s each on 16 vCPUs (AMD EPYC, Intel Xeon, Intel Xeon 6975P-C).", "search for the lowest product with the learned potential PET-MAD and D3(BJ), 2 runs (82 to 84 atoms): 119 to 434 s each on 16 vCPUs (AMD EPYC, Intel Xeon).", "r²SCAN+rVV10 relaxation of a molecule in the DFT code, with the learned potential PET-MAD choosing the steps, 2 runs (2 atoms): 10 to 11 s each on 8 vCPUs (AMD EPYC).", "r²SCAN+rVV10 single point of a molecule in the DFT code, with a search for lower electronic states, 2 runs (2 atoms): 13 to 14 s each on 8 vCPUs (AMD EPYC).", "relaxations with the learned potential PET-MAD and D3(BJ) (82 atoms): 174 s on 8 vCPUs (AMD EPYC).", "search for the step's paths with the learned potential PET-MAD and D3(BJ) (84 atoms): 2,152 s on 16 vCPUs (AMD EPYC).", "starts for a second search with the learned potential PET-MAD and D3(BJ) (84 atoms): 150 s on 8 vCPUs (AMD EPYC).", "searches for saddles and their ends with a learned potential, and not DFT (84 atoms): 36 s on one shared H100.", "single points on a second search's paths with the learned potential PET-MAD and D3(BJ) (84 atoms): 33 s on 4 vCPUs (AMD EPYC).", "r²SCAN+rVV10 search for saddles and their ends in the DFT code, with the learned potential PET-MAD choosing the steps (84 atoms): 593 s on 16 vCPUs (AMD EPYC).", "first guesses at the step's saddles with the learned potential PET-MAD and D3(BJ) (84 atoms): 142 s on 16 vCPUs (Intel Xeon).", "relaxations with a learned potential, and not DFT (84 atoms): 32 s on one shared H100.", "checks of the proposed structures with the learned potential PET-MAD and D3(BJ) (84 atoms): 22 s on 8 vCPUs (AMD EPYC).", "rev-vdW-DF2 single point of a molecule in the DFT code, with a search for lower electronic states (2 atoms): 8 s on 8 vCPUs (AMD EPYC).", "RPBE single point of a molecule in the DFT code, with a search for lower electronic states (2 atoms): 5 s on 8 vCPUs (AMD EPYC).", "HSE06-D3(BJ) single point of a molecule in the DFT code, with a search for lower electronic states (2 atoms): 11 s on 8 vCPUs (AMD EPYC).", "rev-vdW-DF2 single point, with a search for lower electronic states (82 atoms): 93 s on 16 vCPUs (Intel Xeon).", "RPBE single point, with a search for lower electronic states (82 atoms): 44 s on 16 vCPUs (AMD EPYC).", "HSE06-D3(BJ) single point, with a search for lower electronic states (82 atoms): 13 s on one H200.", "rev-vdW-DF2 single points on 3 structures in the DFT code, with a search for lower electronic states (84 atoms): 316 s on 16 vCPUs (AMD EPYC 9755).", "RPBE single points on 3 structures in the DFT code, with a search for lower electronic states (84 atoms): 239 s on 16 vCPUs (AMD EPYC 9755).", "HSE06-D3(BJ) single points on 3 structures in the DFT code, with a search for lower electronic states (84 atoms): 47 s on one H100.", "r²SCAN+rVV10 force constants by finite differences in the DFT code, 4 runs (82 to 84 atoms): 412 to 891 s each on 16 vCPUs (AMD EPYC, AMD EPYC 9755, Intel Xeon).", "r²SCAN+rVV10 force constants by finite differences in the DFT code (2 atoms): 21 s on 8 vCPUs (AMD EPYC).", "single points of a molecule or a capped cluster in HSE06-D3(BJ), ωB97M-V, r²SCAN+rVV10, in a triple-zeta basis, in the DFT code, 5 runs (2 to 22 atoms): 4 to 39 s each on 8 vCPUs (AMD EPYC, Intel Xeon).", "CCSD(T) of a molecule or a capped cluster in a triple-zeta basis, with MP2 in a quadruple-zeta one, in the DFT code (20 atoms): 150 s on 16 vCPUs (AMD EPYC).", "CCSD(T) of a molecule or a capped cluster in a triple-zeta basis, with MP2 in a quadruple-zeta one, in the DFT code (2 atoms): 4 s on 8 vCPUs (AMD EPYC).", "CCSD(T) of a molecule or a capped cluster in a triple-zeta basis, with MP2 in a quadruple-zeta one, in the DFT code, 3 runs (22 atoms): 63 to 115 s each on 32 vCPUs (AMD EPYC, Intel Xeon 6975P-C)."]}